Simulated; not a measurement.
{"formula": "KTlMn2Cl6", "space_group": "C2/c", "property": "orbital make-up of the electronic states", "method": {"name": "r²SCAN+U+rVV10 (U = 1.7 eV on Mn), with Löwdin's projections of the states", "program": "our DFT code", "known_error": "In our tests on eleven compounds of Cr to Ni, VASP's U, which acts on other orbitals than our DFT code's, gave the d states 1 to 9 points more of the valence edge, in one made the lowest empty state another band's, and moved the d states' centre up by up to 0.4 eV and the anion's p down by up to 0.6 in the five where those were compared, while another choice of orbitals often changes a share by 10 to 60% of itself."}, "notes": ["Our DFT code projects the states on free atoms' orbitals, made orthogonal by Löwdin's method, and our own script averages over energy, so counts and shares are approximate.", "A shell's centre is the mean energy of the middle 80% of its filled states, over all its element's atoms, and its marks are the means around their 10% and 90% points. Its count includes its share of the bonds, so a formally empty shell has one too.", "Energies are from the valence-band top, and states are counted down to −12 eV, or −17 for K 3p, Tl 6s, Tl 6p and Cl 3p. A shell may have gaps between its marks, so its centre is a mean and needn't be a level. Weight in a distant band can pull a mark far out, and the centre too.", "The U lowers the filled states of the shell that it acts on and raises the empty ones, so these figures depend on its size.", "The shares of the highest filled and the lowest empty state are means over any states that are degenerate with them. Those within 0.3 eV can differ, since a flatter band nearby can outweigh that state.", "The rest of the states lies in shells that aren't named, such as most elements' outer s, or in no orbital, as between the atoms. Most metals' empty p shells aren't projected on, so their neighbours' counts and shares take in part of that weight.", "These states are calculated without spin–orbit coupling, which would split Tl 6p.", "The remaining notes are on the crystal's structure and ground state.", "In our tests on five chlorides and bromides, the gap in r²SCAN with a U was up to 1.5 eV too narrow.", "With spin–orbit coupling a gap in r²SCAN+U+rVV10 is usually too narrow, so it needn't be nearer the real one than the gap without.", "r²SCAN+U+rVV10 can choose the wrong magnetic order, or give one to a crystal that really has none."], "caution": "The crystal's structure or ground state is in some doubt; see the notes after the results.", "structure": {"cell": {"a": 14.306, "b": 11.236, "c": 7.475, "beta": 104.71}, "sites": [["K", "4e", 0, 0.1043, 0.25], ["Tl", "4e", 0, 0.6788, 0.25], ["Mn", "8f", 0.2211, 0.4062, 0.2292], ["Cl", "8f", 0.1119, 0.1063, 0.6477], ["Cl", "8f", 0.153, 0.2253, 0.1102], ["Cl", "8f", 0.1507, 0.4503, 0.4894]], "relaxed_in": "r²SCAN+U+rVV10 (U = 1.7 eV on Mn)", "starting_structure": "a calculated one from the Alexandria database"}, "values": {"filled_shells": {"K 3p": {"electrons_per_atom": 6.0, "centre_eV": -11.27, "lower_mark_eV": -11.3, "upper_mark_eV": -11.2}, "Tl 6s": {"electrons_per_atom": 2.0, "centre_eV": -2.78, "lower_mark_eV": -4.2, "upper_mark_eV": -0.1}, "Tl 6p": {"electrons_per_atom": 0.7, "centre_eV": null, "lower_mark_eV": null, "upper_mark_eV": -0.8}, "Mn 3d": {"electrons_per_atom": 5.2, "centre_eV": -2.42, "lower_mark_eV": -3.7, "upper_mark_eV": -0.4}, "Cl 3p": {"electrons_per_atom": 5.6, "centre_eV": -1.78, "lower_mark_eV": -3.6, "upper_mark_eV": -0.5}}, "shares_within_0.3_eV_of_the_valence_band_top_percent": {"Cl 3p": 65, "Mn 3d": 23, "Tl 6s": 10, "Tl 6p": 1, "the rest": 2}, "shares_within_0.3_eV_of_the_conduction_band_bottom_percent": {"Mn 3d": 65, "Tl 6p": 16, "Cl 3p": 4, "the rest": 14}, "shares_of_the_highest_filled_state_percent": {"Cl 3p": 66, "Tl 6s": 19, "Mn 3d": 14, "Tl 6p": 1, "the rest": 1}, "shares_of_the_lowest_empty_state_percent": {"Tl 6p": 51, "Mn 3d": 11, "Cl 3p": 5, "the rest": 33}}, "ground_state": {"method": "r²SCAN+U+rVV10", "program": "our DFT code", "energy_above_hull_meV_per_atom": 90, "magnetic_order": "antiferromagnetic"}, "notes_on_the_results": {"notes": ["Part of Tl 6p lies far down, among the s bands, which pull its lower mark down to −14.2 eV, and can pull its centre too, which comes out at −4.43 eV, so neither is given as a value.", "The highest energy at which K 3p holds most of the states is −11.17 eV, and the next band begins 1.80 eV above that.", "The remaining notes are on the crystal's structure and ground state.", "The crystal's relaxation moved far from the starting structure."]}, "run_times": {"this_property": ["Our DFT code, r²SCAN+U+rVV10 single point with density of states (20 atoms, 36 k-points, 392-point k-mesh for the density of states, spin-polarised): 4.4 min on 16 vCPUs (Intel Xeon)."]}}